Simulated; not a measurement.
{"formula": "HfTiNb2C4", "space_group": "P2/m", "property": "orbital make-up of the electronic states", "method": {"name": "r²SCAN, with Löwdin's projections of the states", "program": "our DFT code", "known_error": "In our tests on 61 crystals, our DFT code and VASP agreed within 0.05 eV on a centre and 1 point on a share nine times in ten, but another choice of orbitals often changes a share by 10 to 60% of itself, and typically moves a centre by 0.1 eV, or by 0.3 for an early metal's d and 0.7 for a metal's p."}, "notes": ["Our DFT code projects the states on free atoms' orbitals, made orthogonal by Löwdin's method, and our own script averages over energy, so counts and shares are approximate.", "A shell's centre is the mean energy of the middle 80% of its filled states, over all its element's atoms, and its marks are the means around their 10% and 90% points. Its count includes its share of the bonds, so a formally empty shell has one too.", "Energies are from the Fermi level, and states are counted down to −17 eV. A shell may have gaps between its marks, so its centre is a mean and needn't be a level. Weight in a distant band can pull a mark far out, and the centre too.", "Densities of states are of both spins, and are converged to about 5%, except beside narrow peaks and in dips. Those at the Fermi level are averaged over about 0.1 eV, so beside a steep edge they take in its tail.", "The rest of the states lies in shells that aren't named, such as most elements' outer s, or in no orbital, as between the atoms. Most metals' empty p shells aren't projected on, so their neighbours' counts and shares take in part of that weight.", "These states are calculated without spin–orbit coupling, which would split Hf 5d."], "structure": {"cell": {"a": 5.485, "b": 3.173, "c": 5.499, "beta": 109.35}, "sites": [["Hf", "1a", 0, 0, 0], ["Ti", "1e", 0.5, 0.5, 0], ["Nb", "1f", 0, 0.5, 0.5], ["Nb", "1g", 0.5, 0, 0.5], ["C", "2m", 0.2554, 0, 0.7504], ["C", "2n", 0.2563, 0.5, 0.2533]], "relaxed_in": "r²SCAN", "starting_structure": "a calculated one from the Alexandria database"}, "values": {"filled_shells": {"Hf 5d": {"electrons_per_atom": 2.9, "centre_eV": null, "lower_mark_eV": null, "upper_mark_eV": -1.9}, "Ti 3d": {"electrons_per_atom": 2.7, "centre_eV": -3.47, "lower_mark_eV": null, "upper_mark_eV": -1.0}, "Nb 4d": {"electrons_per_atom": 3.8, "centre_eV": null, "lower_mark_eV": null, "upper_mark_eV": -1.4}, "C 2p": {"electrons_per_atom": 3.3, "centre_eV": -3.91, "lower_mark_eV": -5.8, "upper_mark_eV": -1.7}}, "states_at_the_fermi_level_per_eV_per_atom": 0.31, "mean_states_per_eV_per_atom_in_ranges_from_the_fermi_level": {"−1.5 to 0 eV": 0.2, "−0.3 to 0 eV": 0.31, "0 to 0.3 eV": 0.29, "0 to 1.5 eV": 0.37}, "shares_at_the_fermi_level_percent": {"Nb 4d": 43, "C 2p": 27, "Ti 3d": 18, "Hf 5d": 8, "the rest": 4}, "states_at_the_fermi_level_per_eV_per_atom_of_its_element": {"Hf 5d": 0.21, "Ti 3d": 0.44, "Nb 4d": 0.53, "C 2p": 0.16}}, "ground_state": {"method": "r²SCAN", "program": "our DFT code", "energy_above_hull_meV_per_atom": 20, "magnetic_order": "none"}, "notes_on_the_results": {"notes": ["Part of Hf 5d lies far down, among the s bands, which pull its lower mark down to −11.4 eV, and can pull its centre too, which comes out at −4.76 eV, so neither is given as a value.", "Part of Nb 4d lies far down, among the s bands, which pull its lower mark down to −10.2 eV, and can pull its centre too, which comes out at −4.51 eV, so neither is given as a value.", "Part of Ti 3d lies far down, among the s bands, which pull its lower mark down to −8.1 eV, so that isn't given as a value.", "Within 1.5 eV of the Fermi level the density of states, per eV and atom and averaged over about 0.1 eV, is highest (0.55) at the upper end of that range. Within 1.5 eV of the Fermi level it is lowest (0.12) at −1.30 eV."]}, "run_times": {"this_property": ["Our DFT code, r²SCAN single point with density of states (8 atoms, 539 k-points, 3,549-point k-mesh for the density of states): 24 s on 16 vCPUs (AMD EPYC)."]}}